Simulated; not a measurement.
{"film": "amorphous In–Ga–Zn oxide (In:Ga:Zn = 3:2:1)", "defect": "two H in an oxygen vacancy", "method": "Plane-wave PAW DFT in VASP 6.6.1, with the potentials In_d, Ga_d_GW, Zn, O and H, at 450 eV, in a periodic amorphous cell of about 72 metal atoms, made self-consistent at the one k-point (¼, ¼, ¼). Each run begins with a rough one in PBEsol, which in a charged cell gives a BRMIX warning, as it starts from neutral atoms. Every run is a single point at a structure that r²SCAN relaxed in our DFT code, in a cell that a learned potential had quenched. A defect's structure is a minimum from a search about one site. It needn't be the lowest there, nor its charge the stable one. The cell has one defect for about 100 O, and a uniform background cancels any charge. Its O are matched to the perfect film's by the least movement, which also names any vacant site, and a distance from the defect is from the nearest of that site and its H. r²SCAN and LAK are meta-GGAs, and HSE06 is a screened hybrid. A quadrupole coupling, as NMR sees it, is C_Q = eQV_zz/h, where V_zz is the largest principal value in size of the electric field gradient at the nucleus, with the atoms at rest and no spin. η is that tensor's asymmetry, from 0 to 1, and near 1 the sign of C_Q means little. Q is 2.85783 for ²H, −25.58 for ¹⁷O, 772 for ¹¹⁵In, 107 for ⁷¹Ga and 122 for ⁶⁷Zn, in mb (Pyykkö, Mol. Phys. 116, 1328, 2018), the last good to 8%. The cores are frozen, so their polarisation is left out. The atoms described are any H, any hydroxyl's O, the nearest metal to any H on metal and, where electrons are trapped, the nearby metal or pair of metals whose spheres gain most s electrons in r²SCAN. Beside an H, those must also match the metals that hold the electrons in our DFT code. If that leaves no O or no metal, the most changed one is added, which is that within 4 Å whose 1s level the defect moves most, up or down. In, Ga and Zn count as bonded to O within 2.65, 2.35 and 2.5 Å, and to H within 2.45, 2.2 and 2.25, and H to O within 1.3.", "film's_making": "The film is modelled by 8 cubic, periodic and stoichiometric cells of 174 atoms, with no surface and no hydrogen of their own. A learned potential cooled each from a melt, at 10 K/ps from 1,900 to 700 K, at no pressure. r²SCAN relaxed the cells to zero pressure, though a cube keeps a shear stress of about 1 GPa, and aged them: it put a vacancy (neutral, and +2) or a proton at each O, or a hydride beside each metal atom, relaxed, undid that and relaxed again, and kept any form that was over 0.04 eV lower with no O–O or metal–metal bond. A wider search can still find lower ones. A sputtered or ALD film isn't made so, and its structure may differ.", "known_errors": "Against PySCF's r²SCAN with all electrons in 11 small molecules, the gradients at In, Ga and Zn were on average 10 to 12% too small with the usual potentials, and 2 to 4% with semicore ones, which free the next s and p shells. With either they were about 4% too small at O, and 3% too large at H. In four cells of amorphous InGaZnO₄, semicore potentials raised In's by 10%, Ga's by 9% and Zn's by 4%. No value here is corrected for that. In five defects' cells with the usual potentials, a cutoff of 600 eV or four k-points moved an element's in r²SCAN by under 1% on average. No larger cell was tried, and no second code has repeated a film.", "lab_check": "Against seven measured couplings of Zn, Ga and O in crystalline oxides and hydroxides, r²SCAN's median miss was 20%, which misses our bar of 15%, LAK's 20% and HSE06's 18%. r²SCAN's were 20 to 26% too small at three Ga, 43% at the one Zn, and up to 17% too large at three O. With semicore potentials, which we tried afterwards, its median miss was 18%. We found none at In or H, or in a film.", "series": "Quadrupole couplings: pairs of H in oxygen vacancies in amorphous In–Ga–Zn oxide (In:Ga:Zn = 3:2:1)", "cell": {"name": "cell 7, site 80", "atoms_with_no_defect": "In36 Ga24 Zn12 O102", "side_Å": 13.07, "film's_density_g/cm³": 6.15}, "charge": "0", "hydrogen_is": "two H on metals", "metals_about_the_vacant_site_in_the_perfect_film": "In2Ga2", "atoms_within_4_Å_of_the_defect_or_described_below,_by_their_numbers_in_this_cell,_xyz_in_Å": "the vacant site: -0.29 -0.11 -0.33; H 173: 0.00 0.00 0.00; H 174: -2.07 -0.37 -0.55; Ga 54: 0.26 1.46 0.54; Ga 46: -0.96 -1.51 0.00; In 15: -3.88 -0.27 0.07; O 84: 0.64 -2.14 -0.84; O 126: -0.40 0.53 -2.67; O 90: -2.19 -2.83 -0.57; O 120: -0.76 -1.69 1.84; O 143: 1.48 2.12 -0.72; O 85: 2.39 -0.47 1.23; O 98: 0.49 1.29 2.35; O 136: -3.15 0.29 1.88; O 164: -3.95 1.53 -1.22; O 170: -1.03 2.57 -0.28; In 5: 0.89 -1.11 -2.76; O 144: -4.61 -1.23 -1.70; In 4: 0.83 -0.82 2.94; O 108: 2.75 -0.40 -1.95; In 6: -3.24 -2.87 -2.57; In 29: 0.10 2.71 -2.26; O 163: -2.24 -1.47 -3.82; Ga 42: -1.67 0.26 -3.97; Ga 55: -4.78 0.32 -2.72; Ga 57: 2.97 1.38 -1.39; In 17: 3.23 -1.56 -0.26; O 168: -3.32 1.18 -3.59; O 89: -4.95 -2.36 0.76; Ga 38: -3.56 -3.72 0.39; In 23: -2.99 -1.43 2.97; Ga 49: -3.19 2.85 -2.38", "about_this_form": ["The film doesn't go back once this defect is undone, so its changes include a lasting rearrangement."], "nuclei": [{"nucleus": "²H of atom 173", "is": "an H on metal", "neighbours_(and_how_many_O_each_metal_has)": "Ga at 1.58 Å (3 O), Ga at 1.79 Å (3 O); nearest O at 2.39 and 2.62 Å; H at 2.17 Å", "C_Q_MHz": {"r²SCAN": 0.106, "LAK": 0.111, "HSE06": 0.109}, "η": {"r²SCAN": 0.11, "LAK": 0.11, "HSE06": 0.11}}, {"nucleus": "²H of atom 174", "is": "an H on metal", "neighbours_(and_how_many_O_each_metal_has)": "Ga at 1.68 Å (3 O), In at 1.92 Å (5 O); nearest O at 2.46 and 2.74 Å; H at 2.17 Å", "C_Q_MHz": {"r²SCAN": 0.063, "LAK": 0.066, "HSE06": 0.065}, "η": {"r²SCAN": 0.3, "LAK": 0.29, "HSE06": 0.3}}, {"nucleus": "¹⁷O of atom 144", "is": "the most changed O within 4 Å", "neighbours_(and_how_many_O_each_metal_has)": "Ga at 1.86 Å (5 O), Zn at 2.05 Å (4 O), In at 2.14 Å (5 O), In at 2.30 Å (6 O)", "from_the_defect_Å": 2.92, "in_the_perfect_film": "Ga at 1.82 Å (5 O), Zn at 1.97 Å (4 O), In at 2.19 Å (6 O), In at 2.52 Å (6 O)", "moved_from_there_Å": 0.1, "in_the_perfect_film_in_r²SCAN": {"C_Q_MHz": -3.01, "η": 0.89}, "C_Q_MHz": {"r²SCAN": -1.75, "LAK": -1.69, "HSE06": 1.81}, "η": {"r²SCAN": 0.94, "LAK": 0.86, "HSE06": 0.98}}, {"nucleus": "⁷¹Ga of atom 54", "is": "the nearest metal to an H on metal", "neighbours": "O at 1.83, 1.88 and 1.89 Å; H at 1.58 Å; nearest metal In at 3.07 Å", "from_the_defect_Å": 1.58, "in_the_perfect_film": "O at 1.82, 1.86, 1.88 and 1.88 Å; nearest metal Ga at 2.93 Å", "moved_from_there_Å": 0.19, "in_the_perfect_film_in_r²SCAN": {"C_Q_MHz": -20.8, "η": 0.17}, "C_Q_MHz": {"r²SCAN": 17.5, "LAK": 17.5, "HSE06": 18.1}, "η": {"r²SCAN": 0.66, "LAK": 0.68, "HSE06": 0.72}}, {"nucleus": "⁷¹Ga of atom 46", "is": "the nearest metal to an H on metal", "neighbours": "O at 1.87, 1.89 and 1.92 Å; H at 1.68 and 1.79 Å; nearest metal Ga at 3.15 Å", "from_the_defect_Å": 1.59, "in_the_perfect_film": "O at 1.79, 1.83, 1.89 and 1.90 Å; nearest metal Ga at 2.93 Å", "moved_from_there_Å": 1.9, "in_the_perfect_film_in_r²SCAN": {"C_Q_MHz": -25.9, "η": 0.7}, "C_Q_MHz": {"r²SCAN": -9.1, "LAK": -9.1, "HSE06": -9.4}, "η": {"r²SCAN": 0.63, "LAK": 0.64, "HSE06": 0.6}}], "other_atoms_within_4_Å": {"columns": "the atom (and its neighbours), its distance from the defect in Å, C_Q in MHz in the perfect film in r²SCAN, the same here in r²SCAN, LAK and HSE06, and η here in r²SCAN", "rows": ["In 15 (5 O and 1 H, was 6 O) 1.92 -199 -282 -279 -300 0.74", "O 84 (InGa2, was In2Ga2) 2.29 3.10 5.32 5.03 5.52 0.36", "O 126 (In2Ga) 2.43 5.88 5.86 5.51 6.07 0.20", "O 90 (InGa2, was In2Ga) 2.46 -3.79 4.75 4.42 4.93 0.45", "O 120 (In2Ga2, was InGa2) 2.62 6.07 -3.37 -3.21 -3.53 0.55", "O 143 (InGa2) 2.68 4.28 4.48 4.17 4.69 0.67", "O 85 (In2Zn, was InGaZn) 2.72 4.45 -4.67 -4.36 -5.01 0.77", "O 98 (In2Ga) 2.73 5.93 6.24 5.80 6.51 0.27", "O 136 (In3) 2.74 5.64 6.20 5.82 6.45 0.15", "O 164 (In2Ga2) 2.76 -2.89 3.01 2.79 3.20 0.91", "O 170 (InGa2) 2.78 4.35 4.47 4.11 4.74 0.62", "In 5 (5 O, was 6 O) 2.88 -162 -189 -189 -200 0.47", "In 4 (6 O) 3.16 -324 -136 -134 -141 0.71", "O 108 (In2GaZn) 3.40 2.23 1.94 1.78 2.11 0.86", "In 6 (6 O) 3.42 138 -159 -158 -167 0.54", "In 29 (6 O) 3.44 166 -116 -115 -121 0.35", "O 163 (InGa2, was In3Ga) 3.45 -1.16 4.15 3.79 4.42 0.74", "Ga 42 (4 O, was 5 O) 3.50 8.4 24.3 24.5 25.1 0.29", "Ga 55 (5 O) 3.53 10.9 9.1 9.0 9.2 0.47", "Ga 57 (4 O) 3.56 18.7 14.1 14.1 14.7 0.81", "In 17 (4 O, was 6 O) 3.59 -82 249 247 263 0.25", "O 168 (InGa3) 3.63 1.51 1.91 1.82 1.98 0.78", "O 89 (In2GaZn) 3.73 3.22 -1.77 -1.69 -1.89 0.67", "Ga 38 (5 O) 3.79 -26.9 -17.9 -18.0 -18.7 0.52", "In 23 (5 O, was 6 O) 3.79 229 256 255 272 0.73", "Ga 49 (5 O) 3.87 -15.3 -17.8 -17.9 -18.5 0.17"]}, "run_times": ["r²SCAN ground state, with core levels and field gradients, in VASP, 2 runs (174 to 175 atoms): 758 to 1,096 s each on 16 vCPUs (AMD EPYC, Intel Xeon).", "LAK ground state, with core levels and field gradients, in VASP (175 atoms): 659 s on 16 vCPUs (Intel Xeon).", "HSE06 ground state, with core levels and field gradients, in VASP (175 atoms): 4,201 s on 16 vCPUs (AMD EPYC)."]}